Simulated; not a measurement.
{"formula": "Hf2AgAu", "space_group": "Pmma", "property": "orbital make-up of the electronic states", "method": {"name": "r²SCAN, with Löwdin's projections of the states", "program": "our DFT code", "known_error": "In our tests on 61 crystals, our DFT code and VASP agreed within 0.05 eV on a centre and 1 point on a share nine times in ten, but another choice of orbitals often changes a share by 10 to 60% of itself, and typically moves a centre by 0.1 eV, or by 0.3 for an early metal's d and 0.7 for a metal's p."}, "notes": ["Our DFT code projects the states on free atoms' orbitals, made orthogonal by Löwdin's method, and our own script averages over energy, so counts and shares are approximate.", "A shell's centre is the mean energy of the middle 80% of its filled states, over all its element's atoms, and its marks are the means around their 10% and 90% points. Its count includes its share of the bonds, so a formally empty shell has one too.", "Energies are from the Fermi level, and states are counted down to −12 eV, or −17 for Hf 5d. A shell may have gaps between its marks, so its centre is a mean and needn't be a level. Weight in a distant band can pull a mark far out, and the centre too.", "Densities of states are of both spins, and are converged to about 5%, except beside narrow peaks and in dips. Those at the Fermi level are averaged over about 0.1 eV, so beside a steep edge they take in its tail.", "The rest of the states lies in shells that aren't named, such as most elements' outer s, or in no orbital, as between the atoms. Most metals' empty p shells aren't projected on, so their neighbours' counts and shares take in part of that weight.", "These states are calculated without spin–orbit coupling, which would split Au 5d and Hf 5d."], "values": {"filled_shells": {"Hf 5d": {"electrons_per_atom": 3.1, "centre_eV": -1.94, "lower_mark_eV": -5.6, "upper_mark_eV": -0.4}, "Ag 4d": {"electrons_per_atom": 9.7, "centre_eV": -5.47, "lower_mark_eV": -6.5, "upper_mark_eV": -4.2}, "Au 5d": {"electrons_per_atom": 9.5, "centre_eV": -5.29, "lower_mark_eV": -6.4, "upper_mark_eV": -3.9}}, "states_at_the_fermi_level_per_eV_per_atom": 0.48, "mean_states_per_eV_per_atom_in_ranges_from_the_fermi_level": {"−1.5 to 0 eV": 0.73, "−0.3 to 0 eV": 0.54, "0 to 0.3 eV": 0.42, "0 to 1.5 eV": 0.44}, "shares_at_the_fermi_level_percent": {"Hf 5d": 59, "Au 5d": 2, "Ag 4d": 1, "the rest": 37}, "states_at_the_fermi_level_per_eV_per_atom_of_its_element": {"Hf 5d": 0.57, "Ag 4d": 0.028, "Au 5d": 0.039}}, "structure": {"cell": {"a": 4.884, "b": 4.883, "c": 6.463}, "sites": [["Hf", "2e", 0.25, 0, 0.1413], ["Hf", "2f", 0.25, 0.5, 0.8516], ["Ag", "2e", 0.25, 0, 0.6147], ["Au", "2f", 0.25, 0.5, 0.3732]], "relaxed_in": "r²SCAN", "starting_structure": "a calculated one from the Open Quantum Materials Database"}, "ground_state": {"method": "r²SCAN", "program": "our DFT code", "energy_above_hull_meV_per_atom": 0, "magnetic_order": "none"}, "notes_on_the_results": {"notes": ["Within 1.5 eV of the Fermi level the density of states, per eV and atom and averaged over about 0.1 eV, is highest (1.22) at −1.00 eV. It stays above half of that from −1.73 to −0.73 eV, which reaches beyond those 1.5 eV. Within 1.5 eV of the Fermi level it is lowest (0.25) at +0.60 eV."]}, "run_times": {"this_property": ["Our DFT code, r²SCAN single point with density of states (8 atoms, 294 k-points, 1,960-point k-mesh for the density of states): 77 s on 16 vCPUs (Intel Xeon)."]}}